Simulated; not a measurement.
{"formula": "Mg3ZnO4", "space_group": "P-43m", "property": "point defect", "of": {"defect": "F on O's site"}, "method": {"name": "HSE06 supercell at one k-point, with the atoms held where r²SCAN left them after a search in PBEsol, and corrected for its size", "program": "VASP 6.6.1, with our DFT code for the band gap and the permittivities, and pydefect 0.10.1 for the correction"}, "notes": ["Charges from +1 to −1 were calculated, in a supercell of 72 atoms whose images lie 10.2 Å apart. There, at one mean-value k-point, away from Γ, VASP relaxed eleven defect structures with PBEsol, and then, with r²SCAN, the best at each charge that the defect held. A relaxation stops, often at its first step in the second functional, once it is predicted to gain under 4 meV more in the first or 8 meV in the second, and that gain is counted. One that runs out of steps may have up to 50 meV left. The size correction (after Kumagai and Oba) uses a static permittivity of 6.3.", "Only the nearest neighbours are listed, so longer bonds may be left out.", "The remaining notes are on the crystal's structure and ground state.", "The gap in r²SCAN is typically 20 to 30% too narrow, by our tests."], "caution": "Some of these results are doubtful; see the notes after them.", "values": {"host_band_gap_eV": 4.45, "stable_charges": [1, 0], "further_charges_may_be_stable": true, "transition_levels": [{"charges": "+1/0", "above_valence_band_eV": null, "below_conduction_band_eV": null}]}, "structure": {"cell": {"a": 4.557}, "sites": [["Mg", "3c", 0, 0.5, 0.5], ["Zn", "1a", 0, 0, 0], ["O", "4e", 0.2518, 0.2518, 0.2518]], "relaxed_in": "r²SCAN", "starting_structure": "a calculated one from the Alexandria database"}, "ground_state": {"method": "r²SCAN", "program": "our DFT code", "energy_above_hull_meV_per_atom": 107, "magnetic_order": "none"}, "notes_on_the_results": {"notes": ["VASP then ran HSE06 on two of the defect's structures and on the perfect cell, with the atoms held. Those are the states that were stable in r²SCAN or might become so, and the hybrid hasn't tested any other charge. The valence-band top is the perfect cell's highest level, moved by r²SCAN's step from its k-point to the true top, and the gap of 4.5 eV is HSE06's by our DFT code.", "As the Fermi level rises through the gap, the defect's charge goes from +1 to 0. (+1/0) isn't settled: at a charge of 0, the study in r²SCAN, with self-interaction taken out, traps its electron, and the hybrid binds it less than that study does, and by under 0.6 eV if at all, on a structure from that study. It isn't known whether the defect can turn negative.", "Counting from the valence-band top, the study from r²SCAN's energies, in the same gap, has (+1/0) at 4.06 eV. That study's energy at a charge of 0 isn't plain r²SCAN's, whose self-interaction tends to spread a carrier. The trapped electron's energy is taken from its orbital, as calculated in the same structure without that carrier. Not all of that study's levels are settled.", "At a charge of +1, it has 3 Mg at 2.04 Å and 1 Zn at 2.45 Å, where O had 3 Mg at 1.97 Å and 1 Zn at 1.99 Å.", "With self-interaction taken out, the study in r²SCAN traps an electron 0.39 eV from the conduction-band bottom, at a charge of 0. Methods can differ by half an eV or more on such a carrier, even on one structure.", "At a charge of −1 the extra electrons spread widely from each of the search's usual starting structures that settled in PBEsol, whose conduction band lies too low. So four distorted starting structures were relaxed again at a k-point where that band lies 0.90 eV higher. The lowest structure that kept those electrons localised was relaxed in r²SCAN at the usual k-point, and kept them there too.", "These further numbers aren't settled. A state at a charge of 0 isn't counted, since a carrier is bound less than in r²SCAN with its self-interaction taken out. If it is counted, then by HSE06's own states, at +1 and 0, (+1/0) lies 0.25 eV inside the conduction band.", "No starting structure put a second electron into the first one's distortion, so a state with two may lie lower than any here, which would deepen its level or add one.", "HSE06 often makes so wide a gap too narrow, by a few tenths of an eV or, in the widest, by over 2 eV, so levels may lie further from one edge or both than is given, and one just inside the true gap may be missed.", "The remaining notes are on the crystal's structure and ground state.", "Another structure of this formula, one from the Materials Project in space group Pm-3m, lies 85 meV per atom below the crystal."], "on_the_method": {"known_error": "Twenty donors' levels were 0.13 eV from measured ones on average, but the eight deeper than 0.1 eV were 0.3 off and the worst 1.2."}}, "run_times": {"this_property": ["Our DFT code, r²SCAN single point (8 atoms, 5×5×5 k-mesh): 5 s on 4 vCPUs (AMD EPYC).", "Our DFT code, HSE06 single point with band energies (8 atoms, 54 k-points, bands at 1 k-point): 9 s on 16 vCPUs (AMD EPYC).", "Our DFT code, r²SCAN single point with band energies (8 atoms, 256 k-points, bands at 4 k-points): 7 s on 4 vCPUs (AMD EPYC).", "Our DFT code, r²SCAN DFPT Γ-point phonons, permittivity and Born charges with their ground state (8 atoms, 5×5×5 k-mesh, further k-points of its own for the field's response): 24 s on 4 vCPUs (AMD EPYC).", "pydefect, finite-size charge corrections, 15 runs: 2 to 3 s each on 4 vCPUs (AMD EPYC), summing to 34 s.", "Its runs, timed or not, include those on the perfect crystal, and the semilocal search for the defect's structures."]}}